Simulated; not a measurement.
{"formula": "Cu(IO3)2", "space_group": "P2_1", "property": "effective masses", "method": {"name": "r²SCAN without spin–orbit coupling or phonons, as the bare bands' conductivity masses, averaged over each edge's carriers at 300 K", "program": "The DFT code and BoltzTraP2 26.3.1", "known_error": "We have no test on magnets or on bands as narrow as its electrons' and holes', whose masses depend strongly on the functional, and whose real carriers often hop as small polarons."}, "notes": ["A carrier's mass is the harmonic mean over directions.", "The distance to the next band is the least at one k-point, among the states within 0.1 eV of the edge.", "Spin–orbit coupling on its heavy atoms can change the masses markedly.", "The moments are held in their order, which a real crystal may have lost at 300 K. Another order, even of nearly the same energy, can halve or double a heavy mass.", "Values are capped at 50 mₑ. A heavier mass is only rough, and the interpolation's noise can make it far too light.", "The remaining notes are on the crystal's structure and ground state.", "r²SCAN can choose the wrong magnetic order, or give one to a crystal that really has none."], "caution": "Some of these results are doubtful; see the notes after them.", "structure": {"cell": {"a": 5.598, "b": 5.124, "c": 9.278, "beta": 96.77}, "sites": [["Cu", "2a", 0.2193, 0, 0.2457], ["I", "2a", 0.2573, 0.0842, 0.9018], ["I", "2a", 0.2663, 0.5948, 0.5676], ["O", "2a", 0.0212, 0.7888, 0.6203], ["O", "2a", 0.0893, 0.3176, 0.7761], ["O", "2a", 0.1407, 0.1984, 0.067], ["O", "2a", 0.3477, 0.8019, 0.4189], ["O", "2a", 0.4574, 0.7519, 0.0869], ["O", "2a", 0.4991, 0.725, 0.7052]], "relaxed_in": "r²SCAN", "starting_structure": "a calculated one from the Materials Project"}, "values": {"electron_mass_mₑ": 10, "electron_masses_by_direction_mₑ": {"along b": 5.3, "along a": 9.6, "normal to the ab plane": "over 50"}, "electron_density_of_states_mass_mₑ": 6.5, "effective_density_of_conduction_states_at_300_K_per_cm3": 4.1e+20, "distance_to_the_next_conduction_band_of_its_spin_eV": 0.02, "hole_mass_mₑ": "over 50", "hole_masses_by_direction_mₑ": {"along a": 35, "along b": "over 50", "normal to the ab plane": "over 50"}, "hole_density_of_states_mass_mₑ": 22, "effective_density_of_valence_states_at_300_K_per_cm3": 2.6e+21, "distance_to_the_next_valence_band_of_its_spin_eV": 0.0}, "ground_state": {"method": "r²SCAN", "program": "dft", "energy_above_hull_meV_per_atom": 0, "magnetic_order": "antiferromagnetic"}, "notes_on_the_results": {"notes": ["Electrons: 5.28 mₑ along b, 9.62 along a and 160 normal to the ab plane, with a harmonic mean of 10.0. Their density-of-states mass, with all bands and valleys, is 6.49 mₑ. At the edge's own wavevector, the next band of its spin lies 0.13 eV higher. Among the states within 0.1 eV of the edge, that vertical distance falls to about 0.02 eV.", "Holes: 35.0 mₑ along a, 64 along b and 600 normal to the ab plane, with a harmonic mean of 65. Their density-of-states mass, with all bands and valleys, is 22.1 mₑ. At the edge's own wavevector, the next band of its spin lies 0.05 eV lower. Among the states within 0.1 eV of the edge, that vertical distance falls to zero.", "The gap of these bands, 1.46 eV, is well under HSE06's, 3.73, but HSE06 can overstate the gaps of such compounds, so either may be the nearer.", "The magnetic cell is twice as large as the crystal's primitive cell. That folds the bands, so the next band can be the same one, brought from another wavevector.", "The remaining notes are on the crystal's structure and ground state.", "Without a U, the gap in r²SCAN of a compound with moments on an open d shell can be several times too narrow."]}, "run_times": {"this_property": ["r²SCAN single point with band energies, 7 runs (36 atoms, 84 k-points, spin-polarised): from 56 s (bands at 2 k-points) to 4.6 min (bands at 160 k-points) on 16 vCPUs (AMD EPYC), summing to 22 min.", "BoltzTraP2, band interpolation and Boltzmann transport (36 atoms, 14 bands, 108 irreducible k-points): 5 s on 4 vCPUs (AMD EPYC).", "Together these used 6.0 vCPU-hours."]}}